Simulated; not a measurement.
{"formula": "Hf3Pd12Au", "space_group": "P4/mmm", "property": "electric field gradients and quadrupole couplings", "method": {"name": "r²SCAN", "program": "our DFT code", "known_error": "These runs use's own PAW data, which differ from the ground state's."}, "notes": ["The gradients are for atoms at rest. Vzz is the tensor's principal value of largest size. A coupling is the size of eQVzz/h, for the isotope's tabulated quadrupole moment Q (Stone, IAEA, INDC(NDS)-0833, 2021). A site's number counts its element's sites in the structure's order.", "Spin–orbit coupling is left out, which can move the gradients at and beside Hf and Au. In our tests it moved some heavy elements' by next to nothing, and Bi's in Bi₂Se₃ by over half."], "caution": "Some of these results are doubtful; see the notes after them.", "values": {"sites": {"Hf1": {"Vzz_1e21_V_per_m2": -1.55, "asymmetry": 0.0, "isotope": "177Hf", "quadrupole_coupling_size_MHz": 127, "highest_NQR_line_MHz": 27.1}, "Hf2": {"Vzz_1e21_V_per_m2": null}, "Pd1": {"Vzz_1e21_V_per_m2": -9.17, "asymmetry": 0.0, "isotope": "105Pd", "quadrupole_coupling_size_MHz": 146, "highest_NQR_line_MHz": 43.9}, "Pd2": {"Vzz_1e21_V_per_m2": null}, "Pd3": {"Vzz_1e21_V_per_m2": -10.3, "asymmetry": 0.0, "isotope": "105Pd", "quadrupole_coupling_size_MHz": 164, "highest_NQR_line_MHz": 49.1}, "Pd4": {"Vzz_1e21_V_per_m2": -9.34, "asymmetry": 0.1, "isotope": "105Pd", "quadrupole_coupling_size_MHz": 149, "highest_NQR_line_MHz": 44.6}, "Pd5": {"Vzz_1e21_V_per_m2": -5.31, "asymmetry": 0.29, "isotope": "105Pd", "quadrupole_coupling_size_MHz": 84.7, "highest_NQR_line_MHz": 25.0}, "Au": {"Vzz_1e21_V_per_m2": 3.17, "asymmetry": 0.0, "Vzz_axis": "along c", "isotope": "197Au", "quadrupole_coupling_size_MHz": 42.0, "highest_NQR_line_MHz": 21.0}}}, "structure": {"cell": {"a": 3.973, "c": 15.973}, "sites": [["Hf", "1a", 0, 0, 0], ["Hf", "2g", 0, 0, 0.2535], ["Pd", "1c", 0.5, 0.5, 0], ["Pd", "1d", 0.5, 0.5, 0.5], ["Pd", "2h", 0.5, 0.5, 0.2473], ["Pd", "4i", 0, 0.5, 0.1237], ["Pd", "4i", 0, 0.5, 0.3707], ["Au", "1b", 0, 0, 0.5]], "relaxed_in": "r²SCAN", "starting_structure": "a guess, made by putting other elements into another crystal's structure, and relaxing or resizing it with learned potentials"}, "ground_state": {"method": "r²SCAN", "program": "our DFT code", "energy_above_hull_meV_per_atom": 0, "magnetic_order": "none"}, "notes_on_the_results": {"notes": ["In 10²¹ V/m², Vzz comes out as −0.32 (asymmetry 0.00) at Hf2 and +0.48 (asymmetry 0.00) at Pd2. That isn't given as a value, since it changes much with the k-points.", "At Au, a coarser mesh of k-points changes the gradient by 8%.", "By Löwdin's projections in our DFT code, Au's d orbitals hold 9.72 electrons, and dxy + dx²−y² − (dxz + dyz)/2 − dz² is −0.01, with z along the axis of Vzz. These counts move charge from anions to cations, so they compare only between sites with like neighbours, and to about 0.03 electron. A positive imbalance makes Vzz more positive, but uneven p orbitals, which aren't counted, often outweigh it.", "The gradient at Pd1, Pd3, Pd4 and Pd5 is what is left of large parts that cancel. In our repeats of gradients over 0.3 × 10²¹ V/m² that passed our other checks, our DFT code's and VASP's sizes differed by over a quarter at 3 of 36 sites of Pd.", "The gradient at Au is less sure than the known error says. Those of linear gold(I) were 11 to 38% too small, and those of square-planar gold(III) up to 1.9 mm/s off, most of all where the measured one is near zero.", "At Hf1, Pd1, Pd3, Pd4 and Pd5, a coarser mesh of k-points may change the gradient by up to a quarter, or by 0.04 × 10²¹ V/m² where it is small."]}, "run_times": {"this_property": ["Our DFT code, r²SCAN single point with electric field gradients (16 atoms, 768 k-points): 64 s on 4 vCPUs (Intel Xeon).", "Our DFT code, r²SCAN single point with electric field gradients on a coarser k-mesh as a check (16 atoms, 392 k-points): 1.8 min on 4 vCPUs (Intel Xeon).", "Our DFT code, r²SCAN single point (16 atoms, 864 k-points): 61 s on 16 vCPUs (Intel Xeon).", "Together these used 28 vCPU-minutes."]}}